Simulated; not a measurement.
{"formula": "Nb2Pd3Se8", "space_group": "Pbam", "property": "point defect", "of": {"defect": "Mo on Nb's site"}, "method": {"name": "HSE06 supercell at one k-point, with the atoms held where r²SCAN left them after a search in PBEsol, and corrected for its size", "program": "VASP 6.6.1, with our DFT code for the band gap and the permittivities, and pydefect 0.10.1 for the correction"}, "notes": ["Charges from +1 to −3 were calculated, in a supercell of 78 atoms whose images lie 10.8 Å apart. There, at one mean-value k-point, away from Γ, VASP relaxed 18 defect structures with PBEsol, and then, with r²SCAN, the best at each charge that the defect held. A relaxation stops, often at its first step in the second functional, once it is predicted to gain under 4 meV more in the first or 8 meV in the second, and that gain is counted. One that runs out of steps may have up to 50 meV left. The size correction (after Kumagai and Oba) uses a static permittivity of 12.9 to 19.2 by axis.", "VASP then ran HSE06 on four of the defect's structures and on the perfect cell, with the atoms held. Those are the states that were stable in r²SCAN or might become so, with any other spin that lay lowest in PBEsol but that neither of the two could hold, and the hybrid hasn't tested any other charge. The valence-band top is the perfect cell's highest level, moved by r²SCAN's step from its k-point to the true top, and the gap of 1.0 eV is HSE06's by our DFT code.", "Only the nearest neighbours are listed, so longer bonds may be left out."], "caution": "Some of these results are doubtful; see the notes after them.", "values": {"host_band_gap_eV": 1.01, "stable_charges": [1, 0], "further_charges_may_be_stable": true, "transition_levels": [{"charges": "+1/0", "above_valence_band_eV": 0.61, "below_conduction_band_eV": 0.39}]}, "structure": {"cell": {"a": 11.029, "b": 15.384, "c": 3.592}, "sites": [["Pd", "2a", 0, 0, 0], ["Pd", "4g", 0.1398, 0.2776, 0], ["Nb", "4h", 0.2, 0.8776, 0.5], ["Se", "4g", 0.0316, 0.8427, 0], ["Se", "4g", 0.2227, 0.0011, 0], ["Se", "4h", 0.0672, 0.3756, 0.5], ["Se", "4h", 0.2341, 0.7131, 0.5]], "relaxed_in": "r²SCAN", "starting_structure": "a calculated one from the Materials Project"}, "ground_state": {"method": "r²SCAN", "program": "our DFT code", "energy_above_hull_meV_per_atom": 0, "magnetic_order": "none"}, "notes_on_the_results": {"notes": ["As the Fermi level rises through the gap, the defect's charge goes from +1 to 0. (+1/0) lies 0.61 eV above the valence-band top and 0.39 eV below the conduction-band bottom. No negative state was found to be stable in the gap (though the crossing (0/−1) lies only 0.40 eV inside the conduction band).", "Counting from the valence-band top, the study from r²SCAN's energies, in the same gap, has (+1/0) at 0.76 eV.", "At a charge of +1, it has 6 Se at 2.51 to 2.59 Å and 2 Pd at 2.94 Å, where Nb had 6 Se at 2.56 to 2.64 Å and 2 Pd at 2.95 Å. At a charge of 0, with one unpaired electron and 76% of the atoms' spin on one Mo, it has 6 Se at 2.51 to 2.58 Å and 2 Pd at 2.97 Å, where Nb had 6 Se at 2.56 to 2.64 Å and 2 Pd at 2.95 Å.", "Where Mo has a partly filled d or f shell, its levels are less sure, since its structures and spins come from semilocal functionals, and a hybrid too can misplace such a shell. At a charge of −1 the extra electrons spread widely from each of the search's usual starting structures that settled in PBEsol, whose conduction band lies too low. So four distorted starting structures were relaxed again at a k-point where that band lies 0.38 eV higher. None gave a settled structure with those electrons localised in the gap. A DX centre isn't ruled out.", "The remaining notes are on the crystal's structure and ground state.", "At its size, the gap in r²SCAN is typically 20 to 40% too narrow, by our tests, and can be under half the real one."], "on_the_method": {"known_error": "Twenty donors' levels were 0.13 eV from measured ones on average, but the eight deeper than 0.1 eV were 0.3 off and the worst 1.2."}}, "run_times": {"this_property": ["Our DFT code, r²SCAN single point (26 atoms, 20 k-points): 37 s on 4 vCPUs (Intel Xeon).", "Our DFT code, HSE06 single point with band energies (26 atoms, 24 k-points, bands at 4 k-points): 7.4 min on 32 vCPUs (Intel Xeon).", "Our DFT code, HSE06 single point (26 atoms, 24 k-points): 7.0 min on 32 vCPUs (Intel Xeon).", "Our DFT code, r²SCAN single point with band energies (26 atoms, 32 k-points, bands at 4 k-points): 84 s on 4 vCPUs (Intel Xeon).", "Our DFT code, r²SCAN DFPT Γ-point phonons, permittivity and Born charges with their ground state (26 atoms, 72 k-points, further k-points of its own for the field's response): 11 min on 16 vCPUs (Intel Xeon).", "pydefect, finite-size charge corrections, 26 runs: 2 to 3 s each on 4 vCPUs, summing to 55 s.", "Its runs, timed or not, include those on the perfect crystal, and the semilocal search for the defect's structures."]}}